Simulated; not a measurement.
{"formula": "AgIn3Sn2Se8", "space_group": "R3m", "property": "band gap", "method": {"name": "HSE06, without phonons or spin–orbit coupling, but for the values that name the coupling", "program": "dft", "known_error": "In our tests HSE06 closed several narrow gaps, of up to 0.3 eV, and an optical one of 0.75 eV. A zero can also be false where the real crystal has a lower symmetry."}, "notes": ["The calculation keeps the crystal's symmetry, so it could miss a gap that needs orbitals or charges to order, or atoms to pair."], "structure": {"cell": {"a": 8.242, "c": 19.269}, "sites": [["Ag", "3a", 0, 0, 0], ["In", "9b", 0.1609, 0.8391, 0.2132], ["Sn", "3a", 0, 0, 0.3726], ["Sn", "3a", 0, 0, 0.7639], ["Se", "3a", 0, 0, 0.1359], ["Se", "3a", 0, 0, 0.6221], ["Se", "9b", 0.149, 0.851, 0.4639], ["Se", "9b", 0.1756, 0.8244, 0.9586]], "relaxed_in": "r²SCAN+rVV10", "starting_structure": "a calculated one from the Alexandria database"}, "values": {"band_gap_eV": 0.0, "band_gap_with_spin_orbit_eV": 0.0}, "ground_state": {"method": "r²SCAN+rVV10", "program": "dft", "energy_above_hull_meV_per_atom": 52, "band_gap_eV": 0.0, "band_gap_with_spin_orbit_eV": 0.0, "magnetic_order": "none"}, "notes_on_the_results": {"notes": ["When HSE06 is made self-consistent with spin–orbit coupling, there is still no gap."]}, "run_times": {"this_property": ["HSE06 single point with band energies (14 atoms, 50 k-points, bands at 4 k-points): 92 s on 16 vCPUs (Intel Xeon).", "HSE06 single point (14 atoms, 50 k-points): 35 s on 16 vCPUs (AMD EPYC).", "r²SCAN+SOC single point with band energies (14 atoms, 80 k-points, with a search for the band edges over many further k-points): 30 s on 16 vCPUs (AMD EPYC).", "HSE06+SOC single point with band energies (14 atoms, 50 k-points, bands at 2 k-points): 16 min on 16 vCPUs (AMD EPYC).", "r²SCAN single point (14 atoms, 3×3×3 k-mesh): 13 s on 4 vCPUs (AMD EPYC).", "r²SCAN single point (14 atoms, 7×7×7 k-mesh): 21 s on 16 vCPUs (AMD EPYC).", "r²SCAN single point with band energies (14 atoms, 5×5×5 k-mesh, bands at 91 k-points): 25 s on 16 vCPUs (AMD EPYC).", "Together these used 5.1 vCPU-hours."]}}